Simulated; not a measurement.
{"formula": "BaPdAuBi2", "space_group": "P2_1/m", "property": "relaxed structure and formation energy", "method": {"name": "r²SCAN+rVV10", "program": "dft"}, "notes": ["A learned potential took the relaxation's first steps, and DFT finished it. No distortion of lower symmetry was looked for, except any that an order of spins or orbitals brings, so the crystal may be unstable against one.", "The values with spin–orbit coupling rest on a further run, with no atom moved. All the others leave it out. In our tests on four compounds of Pb, formation energies lay 0.12 eV per atom below measured enthalpies on average without the coupling, and 0.03 below with it.", "The hull is built from a list of measured and predicted phases of these elements, in the same method. Most of those were relaxed by a learned potential and then loosely by DFT, which in a few left the potential's cell as it was.", "In our tests the cohesive energies of 22 transition metals missed by 0.4 eV per atom on average, and a compound carries its elements' errors in proportion.", "Without spin–orbit coupling, which lowers free atoms of Tl, Pb, Bi and Po, the cohesive energy is too high.", "The states at the Fermi level are averaged over about 0.1 eV.", "A label such as Bi1 counts that element's sites, in the structure's order.", "The formation energy is relative to bcc Ba, fcc Pd (ferromagnetic in r²SCAN+rVV10, unlike the real metal; the moments lower that metal by about 10 meV per Pd atom), fcc Au and rhombohedral Bi.", "Our list of phases has no other structure of this formula, so none was compared."], "values": {"formation_energy_eV_per_atom": -0.649, "energy_above_hull_meV_per_atom": 25, "cohesive_energy_eV_per_atom": 3.76, "band_gap_eV": 0.0, "states_at_fermi_level_per_eV_per_atom": 0.39, "unenhanced_sommerfeld_coefficient_mJ_per_K2_per_mol_of_atoms": 0.92, "density_g_per_cm3": 10.55, "volume_Å3_per_atom": 27.02, "magnetic_order": "none", "formation_energy_with_spin_orbit_eV_per_atom": -0.621, "band_gap_with_spin_orbit_eV": 0.0, "states_at_fermi_level_with_spin_orbit_per_eV_per_atom": 0.38, "dimensions_of_bonding": 3, "is_polar": false, "nearest_neighbours_Å": {"Pd–Bi": 2.73, "Au–Bi": 2.89, "Ba–Au": 3.41}, "neighbours": {"Ba": "4 Au (1 at 3.41, 2 at 3.65 and 1 at 3.93 Å), 8 Bi at 3.62 to 3.80 Å and 4 Pd (2 at 3.81 and 2 at 3.82 Å) [1 more Bi at 4.18 Å]", "Pd": "5 Bi at 2.73 to 2.82 Å and 4 Ba (2 at 3.81 and 2 at 3.82 Å)", "Au": "4 Bi (1 at 2.89 and 3 at 2.91 Å), 2 Au at 3.15 Å and 4 Ba (1 at 3.41, 2 at 3.65 and 1 at 3.93 Å) [2 more Au at 3.90 Å]", "Bi1": "1 Pd at 2.73 Å, 4 Au (1 at 2.89 and 3 at 2.91 Å) and 4 Ba (2 at 3.62 and 2 at 3.80 Å) [1 more Ba at 4.18 Å]", "Bi2": "4 Pd (2 at 2.79, 1 at 2.81 and 1 at 2.82 Å), 4 Bi (2 at 3.49 and 2 at 3.51 Å) and 4 Ba (2 at 3.74, 1 at 3.76 and 1 at 3.77 Å)"}, "lowest_mixture_of_other_formulas": [{"formula": "BaAuBi", "space_group": "P6_3/mmc", "share_of_atoms": 0.6, "formation_energy_eV_per_atom": -0.918}, {"formula": "PdBi", "space_group": "P6_3/mmc", "share_of_atoms": 0.4, "formation_energy_eV_per_atom": -0.306, "structure_is_from": "the Materials Project"}], "energy_above_that_mixture_meV_per_atom": 25}, "structure": {"cell": {"a": 4.983, "b": 4.924, "c": 11.017, "beta": 91.25}, "sites": [["Ba", "2e", 0.2381, 0.25, 0.244], ["Pd", "2e", 0.253, 0.25, 0.6186], ["Au", "2e", 0.8035, 0.25, 1.0006], ["Bi", "2e", 0.2945, 0.25, 0.8659], ["Bi", "2e", 0.7484, 0.25, 0.5004]], "relaxed_in": "r²SCAN+rVV10", "before_relaxation": {"source": "a calculated one from the Open Quantum Materials Database", "space_group": "P2_1/m", "cell": {"a": 5.079, "b": 4.971, "c": 11.255, "beta": 91.49}, "sites": [["Ba", "2e", 0.2343, 0.25, 0.2447], ["Pd", "2e", 0.255, 0.25, 0.6202], ["Au", "2e", 0.8065, 0.25, 0.9996], ["Bi", "2e", 0.2999, 0.25, 0.8665], ["Bi", "2e", 0.7493, 0.25, 0.5012]]}}, "notes_on_the_results": {"notes": ["No lower state came from starting with parallel or opposed spins."], "on_the_method": {"known_error": "On compounds with a large volume per atom in our tests, it missed measured formation enthalpies by 0.06 eV per atom and volumes by 1.7% on average. Its competing phases and elements may have used any of our builds. Put on one zero, their energies agreed within 0.13 meV per atom in nine of ten, but about one magnetic run in fifty ended in another state."}}, "run_times": {"relaxation_and_ground_state": ["The learned potential PET-MAD, first guess at the structure, which DFT may not use (10 atoms): 11 s on 4 vCPUs (AMD EPYC).", "r²SCAN+rVV10 single point, 5 runs (10 atoms): from 16 s (120 k-points, light settings) to 18 s (32 k-points, spin-polarised) on 4 vCPUs (Intel Xeon), summing to 82 s.", "r²SCAN+rVV10 single point, 9 runs: from 5 s (10 atoms, 120 k-points, spin-polarised, light settings) to 31 s (20 atoms, 64 k-points, spin-polarised, light settings) on 16 vCPUs, summing to 2.1 min.", "r²SCAN+rVV10 relaxation (10 atoms, 144 k-points, 5 steps): 15 s on 16 vCPUs (AMD EPYC).", "r²SCAN+rVV10 single point with band energies (10 atoms, 168 k-points, bands at 252 k-points): 11 s on 16 vCPUs (AMD EPYC).", "r²SCAN+rVV10 single point with density of states (10 atoms, 64 k-points, 512-point k-mesh for the density of states): 10 s on 16 vCPUs (AMD EPYC).", "r²SCAN+rVV10+SOC single point with density of states (10 atoms, 64 k-points, 512-point k-mesh for the density of states): 30 s on 16 vCPUs (AMD EPYC).", "Together these used 58 vCPU-minutes."]}}